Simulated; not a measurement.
{"formula": "CsFeO2", "space_group": "Pbca", "property": "electric field gradients and quadrupole couplings", "method": {"name": "r²SCAN+U (U = 2.5 eV on Fe)", "program": "dft", "known_error": "In our tests on 74 crystals, none a known magnet or with a U, 83 quadrupole couplings lay typically 10% from the measured ones, but small ones can be far off, and in four salts with nearly degenerate d orbitals Fe's Mössbauer splittings were mostly 1.6 to 3 times too large."}, "notes": ["The gradients are for atoms at rest. Vzz is the tensor's principal value of largest size. A coupling is the size of eQVzz/h, for the isotope's tabulated quadrupole moment Q (Stone, IAEA, INDC(NDS)-0833, 2021). A site's number counts its element's sites in the structure's order.", "The gradients are those of the magnetic state, whose order, uneven filling of the orbitals or slight distortion can give a site a gradient or an asymmetry that the structure's symmetry forbids. Where it makes a site's atoms differ, the largest is given. An NQR line leaves out the hyperfine field of that order, which would split it.", "The remaining notes are on the crystal's structure and ground state.", "In our tests on oxides, the gap in r²SCAN with a U missed measured ones by 0.5 eV on average, and was about as often too wide as too narrow.", "r²SCAN+U can choose the wrong magnetic order, or give one to a crystal that really has none."], "caution": "Some of these results are doubtful; see the notes after them.", "values": {"sites": {"Cs1": {"Vzz_1e21_V_per_m2": -2.43, "asymmetry": 0.83, "isotope": "133Cs", "quadrupole_coupling_size_MHz": 0.201, "highest_NQR_line_MHz": 0.04}, "Cs2": {"Vzz_1e21_V_per_m2": -4.32, "asymmetry": 0.64, "isotope": "133Cs", "quadrupole_coupling_size_MHz": 0.358, "highest_NQR_line_MHz": 0.073}, "Fe1": {"Vzz_1e21_V_per_m2": 0.75, "asymmetry": 0.61}, "Fe2": {"Vzz_1e21_V_per_m2": 0.45, "asymmetry": 0.85}, "O1": {"Vzz_1e21_V_per_m2": 4.52, "asymmetry": 0.05, "Vzz_axis": "at 14° to its shortest bond (to Fe)", "isotope": "17O", "quadrupole_coupling_size_MHz": 2.8, "highest_NQR_line_MHz": 0.839}, "O2": {"Vzz_1e21_V_per_m2": 4.62, "asymmetry": 0.04, "Vzz_axis": "at 14° to its shortest bond (to Fe)", "isotope": "17O", "quadrupole_coupling_size_MHz": 2.86, "highest_NQR_line_MHz": 0.857}, "O3": {"Vzz_1e21_V_per_m2": 4.66, "asymmetry": 0.08, "Vzz_axis": "at 15° to its shortest bond (to Fe)", "isotope": "17O", "quadrupole_coupling_size_MHz": 2.88, "highest_NQR_line_MHz": 0.864}, "O4": {"Vzz_1e21_V_per_m2": 4.56, "asymmetry": 0.07, "Vzz_axis": "towards a neighbouring Fe", "isotope": "17O", "quadrupole_coupling_size_MHz": 2.82, "highest_NQR_line_MHz": 0.845}}}, "structure": {"cell": {"a": 5.916, "b": 11.891, "c": 16.835}, "sites": [["Cs", "8c", 0.1994, 0.2435, 0.1873], ["Cs", "8c", 0.2501, 0.0065, 0.5632], ["Fe", "8c", 0.216, 0.243, 0.4377], ["Fe", "8c", 0.2488, 0.0041, 0.8123], ["O", "8c", 0.0389, 0.512, 0.2302], ["O", "8c", 0.0712, 0.7269, 0.0172], ["O", "8c", 0.2026, 0.6071, 0.3892], ["O", "8c", 0.2134, 0.1448, 0.8601]], "relaxed_in": "r²SCAN+U (U = 2.5 eV on Fe)", "starting_structure": "a calculated one from the Materials Project"}, "ground_state": {"method": "r²SCAN+U", "program": "dft", "energy_above_hull_meV_per_atom": 0, "magnetic_order": "antiferromagnetic"}, "notes_on_the_results": {"notes": ["By Löwdin's projections, O2's p orbital along the axis of Vzz holds 1.64 electrons, and the two across it 1.73 each on average; O3's p orbital along the axis of Vzz holds 1.64 electrons, and the two across it 1.73 each on average; O4's p orbital along the axis of Vzz holds 1.64 electrons, and the two across it 1.74 each on average. These counts move charge from anions to cations, so they compare only between sites with like neighbours, and to about 0.03 electron. In our tests an imbalance of under 0.2 electron followed the gradient poorly.", "Where the asymmetry is near 1, Vzz's sign and axis say little."]}, "run_times": {"this_property": ["r²SCAN+U single point with electric field gradients (64 atoms, 40 k-points, spin-polarised): 6.4 min on 16 vCPUs (Intel Xeon).", "r²SCAN+U single point (64 atoms, 40 k-points, spin-polarised): 9.5 min on 16 vCPUs (Intel Xeon).", "Together these used 4.2 vCPU-hours."]}}